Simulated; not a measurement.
{"step": "cyclo[CH2CH2CH2CH2CH2CH2]* → cyclo[CH2CH2CH2CH2CH2CH]* + H*", "face": "W(110)", "about": "Part of a network of reactions for the thermal atomic layer deposition of W on itself. The slab was cut from the crystal at rev-vdW-DF2's lattice (a = 3.172 Å), and is 6.7 Å thick, with its lowest 50% of atoms held. In rev-vdW-DF2's tests of this slab with Cl, CO and an adatom, a finer k-mesh than the energies' moved an energy of adsorption by up to 0.04 eV (2.1%), a wider cell (where the site was the same) by 0.010 eV (0.5%), and more held layers by 0.02 eV (0.8%), where the percentages are of those energies' mean size.", "method": "Plane-wave PAW DFT in our DFT code. rev-vdW-DF2 made the structures and vibrations, from starts that learned potentials proposed, and r²SCAN+rVV10, optB88-vdW and RPBE are single points on those structures. optB88-vdW is close kin to rev-vdW-DF2, so their agreement shows little, and RPBE has no dispersion, so it binds large fragments too weakly. A star marks what is adsorbed. Each fragment is alone in its cell on a clean face, where a film that grows is crowded and rough. Energies are electronic, with no zero-point energy unless they say so. The slab is W64, with its lowest 32 atoms held, in a cell of 1.14 nm² by 25 Å, with a dipole correction. Its k-mesh is 3×3 for structures and 3×3 for energies, which are extrapolated from a Gaussian smearing of 0.2 eV. Each energy had a search for lower electronic states. rev-vdW-DF2's also tested for a magnet, and the other methods have spin only where it found one. Wavenumbers are with the slab held still, so by the reduced mass the stretch of a bond to one of its atoms is too low, by up to about half where that atom is much the lighter. Reactants and products are each at their lowest found, and apart, from runs that aren't among those timed here. Free molecules and solids were relaxed in rev-vdW-DF2 too, in cells and meshes of their own, and each method has one cutoff for them and the slab. Atoms count as bonded within 1.22 times the sum of their covalent radii plus 0.1 Å, and hollows of different stacking aren't told apart.", "search": "The learned potential PET-MAD began 18 scans and 40 guesses with the bonds half made, and refined the lowest, which it also tried at 24 other places. Another learned potential climbed from 32 copies of the lowest tops. DFT tried 3 of the lowest paths, and a lower one may exist. Moves between sites and conformers are taken to be faster than the step. One calculator jumped between all these structures, which is the likely cause of any warning on its trajectory's energy.", "known_errors": ["Against 15 barriers of small molecules on Ru, Rh, Ir and NiAl, derived from measurements (three are those of functionals that match molecular beams, one of them RPBE), the mean absolute error was 0.41 eV (46% of the mean size) in rev-vdW-DF2, 0.50 (55%) in r²SCAN+rVV10, 0.35 (39%) in optB88-vdW and 0.16 (18%) in RPBE. On average rev-vdW-DF2 put the 7 from the gas 0.56 eV (77%) too low, the 5 splittings on the surface 0.29 eV (31%) too low and the 3 recombinations 0.28 eV (22%) too high. In rev-vdW-DF2, 29 differences between them of over 0.2 eV (0.87 on average) were 58% off, and 86% had the right sign. So rev-vdW-DF2 missed our pass mark (0.2 eV and 25%, with differences under 50% off and 85% right in sign). RPBE met it. Trends between faces are barely tested. No measured case had a halogen, a precursor or a large ligand, or was on Mo or a silicide.", "A random 162 steps were searched again on PET-MAD alone, about three times as hard and from another seed. In rev-vdW-DF2 its top was over 0.1 eV lower (about 14% of a typical barrier) in 24, and that much higher in 11. Only 10 of the lower ones were converged saddles that lead to the products, and those were at most 0.5 eV lower.", "As a test of the program alone, VASP made r²SCAN+rVV10 single points on the same structures for 1099 steps of smaller fragments without spin. Its barriers differed from our DFT code's by a mean 0.004 eV (0.6% of their mean size), and by at most 0.03."], "outcome": "The top is a saddle that was converged on DFT's forces, with a negative curvature along its mode. DFT relaxations from its two sides gave the structures before and after it. Those could stop at 0.05 eV/Å, so either may be a shelf and no true minimum.", "top_above_the_reactants_eV": {"rev-vdW-DF2": 0.66, "r²SCAN+rVV10": 0.64, "optB88-vdW": 0.76, "RPBE": 0.92, "range": "0.28 eV, 38% of their mean size (0.12 eV without RPBE)"}, "top_above_the_free_molecule_eV": {"rev-vdW-DF2": 0.02, "r²SCAN+rVV10": -0.12, "optB88-vdW": 0.05, "RPBE": 1.28, "range": "1.40 eV, 381% of their mean size (0.17 eV without RPBE)", "signs": "differ"}, "reaction_energy_eV": {"rev-vdW-DF2": -0.4, "r²SCAN+rVV10": -0.58, "optB88-vdW": -0.27, "RPBE": -0.21, "range": "0.37 eV, 101% of their mean size (0.31 eV without RPBE)", "signs": "agree"}, "rates": {"about": "By transition-state theory, at kT/h over the highest in free energy of the top and the two sides, with no tunnelling, diffusion or count of equivalent paths. Where two fragments meet, a constant is per site, and is to be multiplied by both coverages. The adsorbate's atoms vibrate harmonically on a rigid slab, with imaginary modes and those under 50 cm⁻¹ raised to that, which understates the entropy of what is loosely bound.", "°C": [200, 300, 400], "forward": {"rev-vdW-DF2_zero_point_change_to_the_top_eV": -0.16, "rev-vdW-DF2_prefactor_over_the_top_at_300_°C_per_s": "1.4e+12", "log10_rate_constant_per_s": {"rev-vdW-DF2": [6.8, 7.8, 8.5], "r²SCAN+rVV10": [6.9, 7.9, 8.6], "optB88-vdW": [5.7, 6.8, 7.7], "RPBE": [3.9, 5.4, 6.5], "range": [3.0, 2.5, 2.1], "range_without_RPBE": [1.2, 1.1, 0.9]}}, "backward": {"rev-vdW-DF2_zero_point_change_to_the_top_eV": -0.04, "rev-vdW-DF2_prefactor_over_the_top_at_300_°C_per_s": "1.6e+13", "log10_rate_constant_per_s": {"rev-vdW-DF2": [2.3, 4.3, 5.7], "r²SCAN+rVV10": [0.5, 2.8, 4.4], "optB88-vdW": [2.6, 4.5, 5.9], "RPBE": [1.5, 3.6, 5.1], "range": [2.1, 1.7, 1.5], "range_without_RPBE": [2.1, 1.7, 1.5]}}, "from_the_gas": {"about": "Of an ideal gas that is trapped at every collision, and then either leaves or takes this step, on 15 sites a nm².", "collisions_per_site_and_s_at_10_Pa": [8800.0, 8000.0, 7400.0], "log10_chance_per_collision": {"rev-vdW-DF2": [-1.7, -1.9, -2.0], "r²SCAN+rVV10": [-0.4, -0.7, -0.9], "optB88-vdW": [-2.0, -2.1, -2.2], "RPBE": [-15.2, -13.0, -11.4], "range": [14.8, 12.3, 10.5], "range_without_RPBE": [1.6, 1.4, 1.3]}}}, "in_rev-vdW-DF2": {"apart": {"cyclo[CH2CH2CH2CH2CH2CH2]*": "no bond to the slab", "cyclo[CH2CH2CH2CH2CH2CH]*": "C to 2 W; H to 1 W (×2)", "H*": "H to 3 W"}, "along_the_path": {"before": {"eV_against_the_top_on_the_structures_mesh": -0.66, "parting_C10–H12_Å": 1.13, "bonded": "no bond to the slab"}, "top": {"eV_against_the_top_on_the_structures_mesh": 0.0, "parting_C10–H12_Å": 1.59, "bonded": "C to 1 W; H to 2 W"}, "after": {"eV_against_the_top_on_the_structures_mesh": -1.0, "parting_C10–H12_Å": 2.96, "bonded": "H to 1 W (×2); C to 2 W; H to 3 W"}}, "at_the_top": {"bonds_to_the_slab_Å": {"C10–W(s)": [2.44], "H12–W(s)": [1.81, 2.13]}, "own_bonds_Å": {"C1–C4": 1.53, "C4–C7": 1.52, "C7–C10": 1.52, "C10–C13": 1.53, "C1–C16": 1.53, "C13–C16": 1.53}, "bader_charge_e": -0.38, "bader_charges_e": {"C1": 0.05, "C4": 0.04, "C7": 0.04, "C10": -0.2, "C13": 0.04, "C16": 0.03}, "work_function_eV": {"clean": 5.02, "with_it": 4.22}, "d_band_centre_of_the_bonded_atoms_when_clean_eV": 0.0, "largest_move_of_a_slab_atom_Å": 0.11, "wavenumbers_cm-1": "975i 39 51 89 120 150 184 288 291 394 432 452 535 621 743 777 805 835 851 883 885 1000 1014 1019 1053 1073 1076 1095 1192 1213 1232 1244 1285 1288 1298 1325 1329 1372 1390 1403 1406 1431 1753 2657 2704 2793 2872 2874 2901 2904 2910 2962 2964 2971", "structure_Å": "C1 0.00 0.00 4.11; H2 1.01 0.44 4.13; H3 -0.34 -0.07 5.16; C4 -0.95 0.92 3.35; H5 -0.49 1.15 2.34; H6 -1.03 1.91 3.84; C7 -2.33 0.30 3.15; H8 -2.98 0.97 2.56; H9 -2.83 0.22 4.14; C10 -2.27 -1.09 2.54; H11 -3.28 -1.53 2.48; H12 -1.19 -0.84 1.41; C13 -1.35 -2.01 3.34; H14 -1.28 -3.01 2.85; H15 -1.80 -2.19 4.34; C16 0.05 -1.41 3.51; H17 0.56 -1.37 2.52; H18 0.68 -2.07 4.12; W(s) -2.40 -1.21 0.10; W(s) 0.36 -1.22 0.00"}}, "notes": ["In RPBE the reactant lies above the free molecule at this structure, so that method's rates here mean little.", "No barrier was sought between the gas and its adsorbed state."], "run_times": ["a search for a fragment's poses with the learned potential PET-MAD (82 atoms): 383 s on 16 vCPUs (AMD EPYC).", "a search for a step's saddles with the learned potential PET-MAD (82 atoms): 456 s on 16 vCPUs (Intel Xeon).", "rev-vdW-DF2 search for a saddle and its ends in our DFT code, with the learned potential PET-MAD choosing the steps (82 atoms): 1,862 s on 16 vCPUs (AMD EPYC).", "rev-vdW-DF2 relaxation of a slab in our DFT code (64 atoms): 78 s on 16 vCPUs (Intel Xeon).", "rev-vdW-DF2 single point on a slab in our DFT code, with a search for lower electronic states, 3 runs (64 to 82 atoms): 122 to 379 s each on 16 vCPUs (AMD EPYC, Intel Xeon).", "r²SCAN+rVV10 single point on a slab in our DFT code, with a search for lower electronic states, 2 runs (64 to 82 atoms): 151 to 356 s each on 16 vCPUs (AMD EPYC, Intel Xeon).", "optB88-vdW single point on a slab in our DFT code, with a search for lower electronic states, 2 runs (64 to 82 atoms): 45 to 54 s each on 16 vCPUs (AMD EPYC).", "RPBE single point on a slab in our DFT code, with a search for lower electronic states, 2 runs (64 to 82 atoms): 29 to 79 s each on 16 vCPUs (AMD EPYC, Intel Xeon).", "searches for saddles and their ends with a learned potential, and not DFT (82 atoms): 12 s on one shared H100.", "rev-vdW-DF2 force constants of an adsorbate by finite differences in our DFT code, 3 runs (82 atoms): 1,216 to 2,036 s each on 16 vCPUs (Intel Xeon)."]}